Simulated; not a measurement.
{"series": "Core levels after a step on several surfaces: AlMe₃ monomer dissociates at its bond to Me", "what_changes": "the surface", "about": "These values are gathered from the members' own records, and the series may have further members that aren't given here. A pair of members is compared in the methods that have both. The methods disagree on it if two put it in opposite orders, each by more than any stated margin, and it's otherwise too close to tell if one is within that margin. Signs are counted likewise. A percentage is null where the mean size is within the margin. Agreement between methods doesn't show that they're right.", "quantities": [{"quantity": "Al 2p3/2 binding energy from the Fermi level, in eV", "methods_and_checks": ["Plane-wave PAW DFT in VASP 6.6.1, as the difference of total energies with and without a core hole, corrected on a surface for the hole's periodic images. Each functional takes the same structure, which r²SCAN+rVV10 in our DFT code relaxed, mostly from a learned potential's proposal. Each element's binding energies are tied to one measured line, so the functionals' agreement on their size shows little, and it's their changes between members that test them. The runs have a frozen core, and on our test molecules r²SCAN's 2p shifts of Al, Si, P and S were on average 6 to 7% larger than all-electron PySCF's, by up to 0.6 eV, and some metals' were off by as large a share or more. A small shift whose initial- and final-state parts nearly cancel can be off by a larger one. A member with unlike atoms of an element gives the sort that its note names. Unless the quantity names an element, that atom can be of another element from one member to the next, as the one that binds comes first. Outside metals each face has its own zero, its vacuum level, so a change of binding energy between faces includes that of their potentials, and spectra wouldn't show it as it stands. Members can differ in their site and coverage, and their own records have the known errors."], "members": [{"member": "W(110), with half a layer of O in threefold hollows (2×1)", "note": "2p3/2 of Al in C2H6Al, bonded to 2 C, and to 2 O of the surface; its sort is unchecked against measurements", "r²SCAN": 73.36, "RPBE": 73.4, "PBEsol": 73.25}, {"member": "bare Ag(111)", "note": "2p3/2 of Al in C2H6Al, bonded to 2 C, and to 3 Ag of the surface; its sort is unchecked against measurements", "r²SCAN": 72.75, "RPBE": 72.8, "PBEsol": 72.78}, {"member": "bare Al(111)", "note": "2p3/2 of Al in C2H6Al, bonded to 2 C, and to Al of the surface; its sort is unchecked against measurements", "r²SCAN": 72.51, "RPBE": 72.54, "PBEsol": 72.56}, {"member": "bare Au(111)", "note": "2p3/2 of Al in C2H6Al, bonded to 2 C, and to 2 Au of the surface; its sort is unchecked against measurements", "r²SCAN": 72.4, "RPBE": 72.45, "PBEsol": 72.4}, {"member": "bare Co(0001)", "note": "2p3/2 of Al in C2H6Al, bonded to 2 C, and to 3 Co of the surface; its own record has a doubt; its sort is unchecked against measurements", "r²SCAN": 72.18, "RPBE": 72.23, "PBEsol": 72.23}, {"member": "bare Cu(100)", "note": "2p3/2 of Al in C2H6Al, bonded to 2 C, and to 4 Cu of the surface; its sort is unchecked against measurements", "r²SCAN": 72.33, "RPBE": 72.4, "PBEsol": 72.39}, {"member": "bare Cu(110)", "note": "2p3/2 of Al in C2H6Al, bonded to 2 C, and to 5 Cu of the surface; its sort is unchecked against measurements", "r²SCAN": 72.6, "RPBE": 72.66, "PBEsol": 72.64}, {"member": "bare Cu(111)", "note": "2p3/2 of Al in C2H6Al, bonded to 2 C, and to 3 Cu of the surface; its sort is unchecked against measurements", "r²SCAN": 72.34, "RPBE": 72.41, "PBEsol": 72.41}, {"member": "bare Mo(110)", "note": "2p3/2 of Al in C2H6Al, bonded to 2 C, and to 3 Mo of the surface; its sort is unchecked against measurements", "r²SCAN": 72.19, "RPBE": 72.26, "PBEsol": 72.27}, {"member": "bare Pd(111)", "note": "2p3/2 of Al in C2H6Al, bonded to 2 C, and to 3 Pd of the surface; its sort is unchecked against measurements", "r²SCAN": 72.57, "RPBE": 72.63, "PBEsol": 72.58}, {"member": "bare Rh(111)", "note": "2p3/2 of Al in C2H6Al, bonded to 2 C, and to 3 Rh of the surface; its sort is unchecked against measurements", "r²SCAN": 72.55, "RPBE": 72.6, "PBEsol": 72.54}, {"member": "bare Ru(0001)", "note": "2p3/2 of Al in C2H6Al, bonded to 2 C, and to 3 Ru of the surface; its sort is unchecked against measurements", "r²SCAN": 72.48, "RPBE": 72.53, "PBEsol": 72.5}, {"member": "bare TiN(100)", "note": "2p3/2 of Al in C2H6Al, bonded to 2 C, and to N and Ti of the surface; its own record has a doubt; its sort is unchecked against measurements", "r²SCAN": 72.56, "RPBE": 72.58, "PBEsol": 72.58}, {"member": "bare W(110)", "note": "2p3/2 of Al in C2H6Al, bonded to 2 C, and to 4 W of the surface; its sort is unchecked against measurements", "r²SCAN": 72.17, "RPBE": 72.25, "PBEsol": 72.26}], "agreement": {"margin": 0.1, "all methods": {"on_each_member's_sign": {"agree": 14, "disagree": 0}, "on_each_pair's_order": {"agree": 68, "disagree": 0, "too_close_to_tell": 23}}, "RPBE against r²SCAN": {"on_each_member's_sign": {"agree": 14, "disagree": 0}, "on_each_pair's_order": {"agree": 69, "disagree": 0, "too_close_to_tell": 22}, "mean_difference": 0.0536, "mean_absolute_difference_as_percent_of_the_mean_size": 0.1, "mean_absolute_difference_in_changes_between_members_as_percent_of_their_mean_size": 6.0}, "PBEsol against r²SCAN": {"on_each_member's_sign": {"agree": 14, "disagree": 0}, "on_each_pair's_order": {"agree": 69, "disagree": 0, "too_close_to_tell": 22}, "mean_difference": 0.0286, "mean_absolute_difference_as_percent_of_the_mean_size": 0.1, "mean_absolute_difference_in_changes_between_members_as_percent_of_their_mean_size": 16.8}}}, {"quantity": "C 1s binding energy from the Fermi level, in eV", "methods_and_checks": ["Plane-wave PAW DFT in VASP 6.6.1, as the difference of total energies with and without a core hole, corrected on a surface for the hole's periodic images. Each functional takes the same structure, which r²SCAN+rVV10 in our DFT code relaxed, mostly from a learned potential's proposal. Each element's binding energies are tied to one measured line, so the functionals' agreement on their size shows little, and it's their changes between members that test them. The runs have a frozen core, and on our test molecules r²SCAN's 2p shifts of Al, Si, P and S were on average 6 to 7% larger than all-electron PySCF's, by up to 0.6 eV, and some metals' were off by as large a share or more. A small shift whose initial- and final-state parts nearly cancel can be off by a larger one. A member with unlike atoms of an element gives the sort that its note names. Unless the quantity names an element, that atom can be of another element from one member to the next, as the one that binds comes first. Outside metals each face has its own zero, its vacuum level, so a change of binding energy between faces includes that of their potentials, and spectra wouldn't show it as it stands. Members can differ in their site and coverage, and their own records have the known errors."], "members": [{"member": "W(110), with half a layer of O in threefold hollows (2×1)", "note": "1s of C in CH3, bonded to 3 H, and to 3 W of the surface; its sort is unchecked against measurements", "r²SCAN": 283.9, "RPBE": 283.98, "PBEsol": 284.02}, {"member": "bare Ag(111)", "note": "1s of C in CH3, bonded to 3 H, and to Ag of the surface; its sort is unchecked against measurements", "r²SCAN": 282.58, "RPBE": 282.67, "PBEsol": 282.7}, {"member": "bare Al(111)", "note": "1s of C in CH3, bonded to 3 H, and to Al of the surface; its sort is unchecked against measurements", "r²SCAN": 283.09, "RPBE": 283.15, "PBEsol": 283.22}, {"member": "bare Au(111)", "note": "1s of C in CH3, bonded to 3 H, and to Au of the surface; its sort is unchecked against measurements", "r²SCAN": 282.78, "RPBE": 282.86, "PBEsol": 282.88}, {"member": "bare Co(0001)", "note": "1s of C in CH3, bonded to 3 H, and to 3 Co of the surface; its own record has a doubt; its sort is unchecked against measurements", "r²SCAN": 283.72, "RPBE": 283.86, "PBEsol": 283.91}, {"member": "bare Cu(100)", "note": "1s of C in CH3, bonded to 3 H, and to 2 Cu of the surface; its sort is unchecked against measurements", "r²SCAN": 283.3, "RPBE": 283.39, "PBEsol": 283.43}, {"member": "bare Cu(110)", "note": "1s of C in CH3, bonded to 3 H, and to 2 Cu of the surface; its sort is unchecked against measurements", "r²SCAN": 283.46, "RPBE": 283.54, "PBEsol": 283.59}, {"member": "bare Cu(111)", "note": "1s of C in CH3, bonded to 3 H, and to 3 Cu of the surface; its sort is unchecked against measurements", "r²SCAN": 283.6, "RPBE": 283.7, "PBEsol": 283.75}, {"member": "bare Mo(110)", "note": "1s of C in CH3, bonded to 3 H, and to 3 Mo of the surface; its sort is unchecked against measurements", "r²SCAN": 284.25, "RPBE": 284.3, "PBEsol": 284.35}, {"member": "bare Pd(111)", "note": "1s of C in CH3, bonded to 3 H, and to Pd of the surface; its sort is unchecked against measurements", "r²SCAN": 282.94, "RPBE": 283.02, "PBEsol": 283.02}, {"member": "bare Rh(111)", "note": "1s of C in CH3, bonded to 3 H, and to 2 Rh of the surface; its sort is unchecked against measurements", "r²SCAN": 283.85, "RPBE": 283.91, "PBEsol": 283.94}, {"member": "bare Ru(0001)", "note": "1s of C in CH3, bonded to 3 H, and to 2 Ru of the surface; its sort is unchecked against measurements", "r²SCAN": 283.89, "RPBE": 283.96, "PBEsol": 284.01}, {"member": "bare TiN(100)", "note": "1s of C in CH3, bonded to 3 H, and to Ti of the surface; its own record has a doubt; its sort is unchecked against measurements", "r²SCAN": 283.07, "RPBE": 283.06, "PBEsol": 283.06}, {"member": "bare W(110)", "note": "1s of C in CH3, bonded to 3 H, and to 3 W of the surface; its sort is unchecked against measurements", "r²SCAN": 284.51, "RPBE": 284.58, "PBEsol": 284.63}], "agreement": {"margin": 0.1, "all methods": {"on_each_member's_sign": {"agree": 14, "disagree": 0}, "on_each_pair's_order": {"agree": 84, "disagree": 0, "too_close_to_tell": 7}}, "RPBE against r²SCAN": {"on_each_member's_sign": {"agree": 14, "disagree": 0}, "on_each_pair's_order": {"agree": 84, "disagree": 0, "too_close_to_tell": 7}, "mean_difference": 0.0743, "mean_absolute_difference_as_percent_of_the_mean_size": 0.0, "mean_absolute_difference_in_changes_between_members_as_percent_of_their_mean_size": 5.0}, "PBEsol against r²SCAN": {"on_each_member's_sign": {"agree": 14, "disagree": 0}, "on_each_pair's_order": {"agree": 84, "disagree": 0, "too_close_to_tell": 7}, "mean_difference": 0.112, "mean_absolute_difference_as_percent_of_the_mean_size": 0.0, "mean_absolute_difference_in_changes_between_members_as_percent_of_their_mean_size": 6.7}}}, {"quantity": "shift from the substrate's own line, of a surface atom that the species has changed, in eV", "methods_and_checks": ["Plane-wave PAW DFT in VASP 6.6.1, as the difference of total energies with and without a core hole, corrected on a surface for the hole's periodic images. Each functional takes the same structure, which r²SCAN+rVV10 in our DFT code relaxed, mostly from a learned potential's proposal. Each element's binding energies are tied to one measured line, so the functionals' agreement on their size shows little, and it's their changes between members that test them. The runs have a frozen core, and on our test molecules r²SCAN's 2p shifts of Al, Si, P and S were on average 6 to 7% larger than all-electron PySCF's, by up to 0.6 eV, and some metals' were off by as large a share or more. A small shift whose initial- and final-state parts nearly cancel can be off by a larger one. A member with unlike atoms of an element gives the sort that its note names. Unless the quantity names an element, that atom can be of another element from one member to the next, as the one that binds comes first. Outside metals each face has its own zero, its vacuum level, so a change of binding energy between faces includes that of their potentials, and spectra wouldn't show it as it stands. Members can differ in their site and coverage, and their own records have the known errors."], "members": [{"member": "W(110), with half a layer of O in threefold hollows (2×1)", "note": "4f7/2 of surface W bonded to O and 10 W, and to C of the species; its sort is unchecked against measurements", "r²SCAN": 0.19, "RPBE": 0.16, "PBEsol": 0.16}, {"member": "bare Ag(111)", "note": "3d5/2 of surface Ag bonded to 9 Ag, and to C of the species; its sort is unchecked against measurements", "r²SCAN": -0.2, "RPBE": -0.16, "PBEsol": -0.14}, {"member": "bare Al(111)", "note": "2p3/2 of surface Al bonded to 6 Al, and to C of the species; its sort is unchecked against measurements", "r²SCAN": -0.08, "RPBE": -0.03, "PBEsol": -0.02}, {"member": "bare Au(111)", "note": "4f7/2 of surface Au bonded to 9 Au, and to C of the species; its sort is unchecked against measurements", "r²SCAN": -0.04, "RPBE": -0.02, "PBEsol": -0.01}, {"member": "bare Co(0001)", "note": "2p3/2 of surface Co bonded to 9 Co, and to C of the species; its own record has a doubt; its sort is unchecked against measurements", "r²SCAN": -0.07, "RPBE": -0.15, "PBEsol": -0.16}, {"member": "bare Cu(100)", "note": "2p3/2 of surface Cu bonded to 8 Cu, and to C of the species; its sort is unchecked against measurements", "r²SCAN": -0.25, "RPBE": -0.25, "PBEsol": -0.24}, {"member": "bare Cu(110)", "note": "2p3/2 of surface Cu bonded to 7 Cu, and to C and Al of the species; its sort is unchecked against measurements", "r²SCAN": -0.07, "RPBE": -0.07, "PBEsol": -0.06}, {"member": "bare Cu(111)", "note": "2p3/2 of surface Cu bonded to 9 Cu, and to C of the species; its sort is unchecked against measurements", "r²SCAN": -0.18, "RPBE": -0.17, "PBEsol": -0.17}, {"member": "bare GaAs(110)", "note": "2p3/2 of surface Ga bonded to 3 As, and to C of the species; its sort is unchecked against measurements", "r²SCAN": -0.34, "HSE06": -0.34, "PBEsol": -0.3}, {"member": "bare Ge(100), with buckled dimers (p(2×2))", "note": "3d5/2 of surface Ge bonded to 3 Ge, and to C of the species; its sort is unchecked against measurements", "r²SCAN": 0.05, "HSE06": 0.07, "PBEsol": 0.04}, {"member": "bare InAs(110)", "note": "3d5/2 of surface In bonded to 3 As, and to C of the species; its sort is unchecked against measurements", "r²SCAN": -0.26, "HSE06": -0.26, "PBEsol": -0.23}, {"member": "bare InP(110)", "note": "3d5/2 of surface In bonded to 3 P, and to C of the species; its sort is unchecked against measurements", "r²SCAN": -0.31, "HSE06": -0.31, "PBEsol": -0.27}, {"member": "bare MgO(100)", "note": "2p3/2 of surface Mg bonded to 3 O, and to C of the species; its sort is unchecked against measurements", "r²SCAN": -0.14, "HSE06": -0.1, "PBEsol": -0.1}, {"member": "bare Mo(110)", "note": "3d5/2 of surface Mo bonded to 10 Mo, and to C of the species; its sort is unchecked against measurements", "r²SCAN": -0.17, "RPBE": -0.19, "PBEsol": -0.18}, {"member": "bare Pd(111)", "note": "3d5/2 of surface Pd bonded to 9 Pd, and to C of the species; its sort is unchecked against measurements", "r²SCAN": 0.8, "RPBE": 0.7, "PBEsol": 0.65}, {"member": "bare Rh(111)", "note": "3d5/2 of surface Rh bonded to 9 Rh, and to C and Al of the species; its sort is unchecked against measurements", "r²SCAN": -0.04, "RPBE": -0.08, "PBEsol": -0.12}, {"member": "bare Ru(0001)", "note": "3d5/2 of surface Ru bonded to 9 Ru, and to C and Al of the species; its sort is unchecked against measurements", "r²SCAN": -0.26, "RPBE": -0.25, "PBEsol": -0.25}, {"member": "bare TiN(100)", "note": "2p3/2 of surface Ti bonded to 5 N, and to C of the species; its own record has a doubt; its sort is unchecked against measurements", "r²SCAN": 0.39, "RPBE": 0.28, "PBEsol": 0.24}, {"member": "bare W(110)", "note": "4f7/2 of surface W bonded to 10 W, and to C of the species; its sort is unchecked against measurements", "r²SCAN": -0.19, "RPBE": -0.18, "PBEsol": -0.17}, {"member": "bare rutile TiO₂(110)", "note": "2p3/2 of surface Ti bonded to 5 O, and to C of the species; its own record has a doubt; its sort is unchecked against measurements. Its energy was slow to settle, probably as electrons drifted into a level that the hole pulls down, so every functional's value may include some or all of that transfer.", "HSE06": -0.56}, {"member": "bare wurtzite ZnO(10-10)", "note": "2p3/2 of surface Zn bonded to 3 O, and to C of the species; the mean of 1 at -0.10 and 1 at 0.85 in r²SCAN; its sort is unchecked against measurements", "HSE06": 0.33}]}, {"quantity": "Al 2p3/2 binding energy from the clean face's vacuum level, in eV", "methods_and_checks": ["Plane-wave PAW DFT in VASP 6.6.1, as the difference of total energies with and without a core hole, corrected on a surface for the hole's periodic images. Each functional takes the same structure, which r²SCAN+rVV10 in our DFT code relaxed, mostly from a learned potential's proposal. Each element's binding energies are tied to one measured line, so the functionals' agreement on their size shows little, and it's their changes between members that test them. The runs have a frozen core, and on our test molecules r²SCAN's 2p shifts of Al, Si, P and S were on average 6 to 7% larger than all-electron PySCF's, by up to 0.6 eV, and some metals' were off by as large a share or more. A small shift whose initial- and final-state parts nearly cancel can be off by a larger one. A member with unlike atoms of an element gives the sort that its note names. Unless the quantity names an element, that atom can be of another element from one member to the next, as the one that binds comes first. Outside metals each face has its own zero, its vacuum level, so a change of binding energy between faces includes that of their potentials, and spectra wouldn't show it as it stands. Members can differ in their site and coverage, and their own records have the known errors."], "members": [{"member": "bare GaAs(110)", "note": "2p3/2 of Al in C2H6Al, bonded to 2 C, and to 2 As of the surface; its sort is unchecked against measurements", "r²SCAN": 78.01, "HSE06": 77.96, "PBEsol": 77.9}, {"member": "bare Ge(100), with buckled dimers (p(2×2))", "note": "2p3/2 of Al in C2H6Al, bonded to 2 C, and to 2 Ge of the surface; its sort is unchecked against measurements", "r²SCAN": 77.26, "HSE06": 77.17, "PBEsol": 77.22}, {"member": "bare InAs(110)", "note": "2p3/2 of Al in C2H6Al, bonded to 2 C, and to 2 As of the surface; its sort is unchecked against measurements", "r²SCAN": 77.87, "HSE06": 77.8, "PBEsol": 77.76}, {"member": "bare InP(110)", "note": "2p3/2 of Al in C2H6Al, bonded to 2 C, and to 2 P of the surface; its sort is unchecked against measurements", "r²SCAN": 77.98, "HSE06": 77.93, "PBEsol": 77.88}, {"member": "bare MgO(100)", "note": "2p3/2 of Al in C2H6Al, bonded to 2 C, and to 2 O and 2 Mg of the surface; its sort is unchecked against measurements", "r²SCAN": 77.4, "HSE06": 77.29, "PBEsol": 77.34}, {"member": "bare rutile TiO₂(110)", "note": "2p3/2 of Al in C2H6Al, bonded to 2 C, and to 2 O of the surface; its own record has a doubt; its sort is unchecked against measurements", "r²SCAN": 78.5, "HSE06": 78.48, "PBEsol": 78.38}, {"member": "bare wurtzite ZnO(10-10)", "note": "2p3/2 of Al in C2H6Al, bonded to 2 C, and to 2 O of the surface; its sort is unchecked against measurements", "r²SCAN": 78.6, "HSE06": 78.53, "PBEsol": 78.48}], "agreement": {"margin": 0.1, "all methods": {"on_each_member's_sign": {"agree": 7, "disagree": 0}, "on_each_pair's_order": {"agree": 19, "disagree": 0, "too_close_to_tell": 2}}, "HSE06 against r²SCAN": {"on_each_member's_sign": {"agree": 7, "disagree": 0}, "on_each_pair's_order": {"agree": 19, "disagree": 0, "too_close_to_tell": 2}, "mean_difference": -0.0657, "mean_absolute_difference_as_percent_of_the_mean_size": 0.1, "mean_absolute_difference_in_changes_between_members_as_percent_of_their_mean_size": 5.8}, "PBEsol against r²SCAN": {"on_each_member's_sign": {"agree": 7, "disagree": 0}, "on_each_pair's_order": {"agree": 19, "disagree": 0, "too_close_to_tell": 2}, "mean_difference": -0.0943, "mean_absolute_difference_as_percent_of_the_mean_size": 0.1, "mean_absolute_difference_in_changes_between_members_as_percent_of_their_mean_size": 5.8}}}, {"quantity": "C 1s binding energy from the clean face's vacuum level, in eV", "methods_and_checks": ["Plane-wave PAW DFT in VASP 6.6.1, as the difference of total energies with and without a core hole, corrected on a surface for the hole's periodic images. Each functional takes the same structure, which r²SCAN+rVV10 in our DFT code relaxed, mostly from a learned potential's proposal. Each element's binding energies are tied to one measured line, so the functionals' agreement on their size shows little, and it's their changes between members that test them. The runs have a frozen core, and on our test molecules r²SCAN's 2p shifts of Al, Si, P and S were on average 6 to 7% larger than all-electron PySCF's, by up to 0.6 eV, and some metals' were off by as large a share or more. A small shift whose initial- and final-state parts nearly cancel can be off by a larger one. A member with unlike atoms of an element gives the sort that its note names. Unless the quantity names an element, that atom can be of another element from one member to the next, as the one that binds comes first. Outside metals each face has its own zero, its vacuum level, so a change of binding energy between faces includes that of their potentials, and spectra wouldn't show it as it stands. Members can differ in their site and coverage, and their own records have the known errors."], "members": [{"member": "bare GaAs(110)", "note": "1s of C in CH3, bonded to 3 H, and to Ga of the surface; its sort is unchecked against measurements", "r²SCAN": 287.95, "HSE06": 287.93, "PBEsol": 288.04}, {"member": "bare Ge(100), with buckled dimers (p(2×2))", "note": "1s of C in CH3, bonded to 3 H, and to Ge of the surface; its sort is unchecked against measurements", "r²SCAN": 288.58, "HSE06": 288.57, "PBEsol": 288.59}, {"member": "bare InAs(110)", "note": "1s of C in CH3, bonded to 3 H, and to In of the surface; its sort is unchecked against measurements", "r²SCAN": 287.71, "HSE06": 287.69, "PBEsol": 287.81}, {"member": "bare InP(110)", "note": "1s of C in CH3, bonded to 3 H, and to In of the surface; its sort is unchecked against measurements", "r²SCAN": 287.84, "HSE06": 287.83, "PBEsol": 287.95}, {"member": "bare MgO(100)", "note": "1s of C in CH3, bonded to 3 H, and to Mg of the surface; its sort is unchecked against measurements", "r²SCAN": 285.85, "HSE06": 285.84, "PBEsol": 286.06}, {"member": "bare rutile TiO₂(110)", "note": "1s of C in CH3, bonded to 3 H, and to Ti of the surface; its own record has a doubt; its sort is unchecked against measurements", "r²SCAN": 288.36, "HSE06": 288.5, "PBEsol": 288.36}, {"member": "bare wurtzite ZnO(10-10)", "note": "1s of C in CH3, bonded to 3 H, and to Zn of the surface; its sort is unchecked against measurements", "r²SCAN": 287.87, "HSE06": 287.82, "PBEsol": 288.03}], "agreement": {"margin": 0.1, "all methods": {"on_each_member's_sign": {"agree": 7, "disagree": 0}, "on_each_pair's_order": {"agree": 17, "disagree": 0, "too_close_to_tell": 4}}, "HSE06 against r²SCAN": {"on_each_member's_sign": {"agree": 7, "disagree": 0}, "on_each_pair's_order": {"agree": 17, "disagree": 0, "too_close_to_tell": 4}, "mean_difference": 0.00286, "mean_absolute_difference_as_percent_of_the_mean_size": 0.0, "mean_absolute_difference_in_changes_between_members_as_percent_of_their_mean_size": 6.2}, "PBEsol against r²SCAN": {"on_each_member's_sign": {"agree": 7, "disagree": 0}, "on_each_pair's_order": {"agree": 18, "disagree": 0, "too_close_to_tell": 3}, "mean_difference": 0.0971, "mean_absolute_difference_as_percent_of_the_mean_size": 0.0, "mean_absolute_difference_in_changes_between_members_as_percent_of_their_mean_size": 9.9}}}]}